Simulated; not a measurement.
{"formula": "La2PtAu3Zn4", "space_group": "P-4m2", "property": "relaxed structure and formation energy", "method": {"name": "r²SCAN", "program": "dft", "known_error": "On alloys and other crystals with few anions or none in our tests, it missed measured formation enthalpies by 0.05 eV per atom and volumes by 1.5% on average. Its competing phases and elements may have used any of our builds. Put on one zero, their energies agreed within 0.13 meV per atom in nine of ten, but about one magnetic run in fifty ended in another state."}, "notes": ["The values with spin–orbit coupling rest on a further run, with no atom moved. All the others leave it out.", "The hull is built from a list of measured and predicted phases of these elements, in the same method. Most of those were relaxed by a learned potential and then loosely by DFT, which in a few left the potential's cell as it was.", "In our tests the cohesive energies of 22 transition metals missed by 0.4 eV per atom on average, and a compound carries its elements' errors in proportion.", "The states at the Fermi level are averaged over about 0.1 eV.", "A label such as Au1 counts that element's sites, in the structure's order.", "The formation energy is relative to double hcp La, fcc Pt, fcc Au and hcp Zn.", "Our list of phases has no other structure of this formula, so none was compared."], "structure": {"cell": {"a": 4.535, "c": 9.922}, "sites": [["La", "2g", 0, 0.5, 0.2406], ["Pt", "1a", 0, 0, 0], ["Au", "1b", 0.5, 0.5, 0], ["Au", "2g", 0, 0.5, 0.6272], ["Zn", "1c", 0.5, 0.5, 0.5], ["Zn", "1d", 0, 0, 0.5], ["Zn", "2g", 0, 0.5, 0.8805]], "relaxed_in": "r²SCAN", "before_relaxation": {"source": "a calculated one from the Alexandria database", "space_group": "P-4m2", "cell": {"a": 4.431, "c": 10.662}, "sites": [["La", "2g", 0, 0.5, 0.2389], ["Pt", "1a", 0, 0, 0], ["Au", "1b", 0.5, 0.5, 0], ["Au", "2g", 0, 0.5, 0.6363], ["Zn", "1c", 0.5, 0.5, 0.5], ["Zn", "1d", 0, 0, 0.5], ["Zn", "2g", 0, 0.5, 0.8758]]}}, "values": {"formation_energy_eV_per_atom": -0.662, "energy_above_hull_meV_per_atom": 43, "cohesive_energy_eV_per_atom": 3.63, "band_gap_eV": 0.0, "states_at_fermi_level_per_eV_per_atom": 0.57, "unenhanced_sommerfeld_coefficient_mJ_per_K2_per_mol_of_atoms": 1.34, "density_g_per_cm3": 10.79, "volume_Å3_per_atom": 20.4, "magnetic_order": "none", "formation_energy_with_spin_orbit_eV_per_atom": -0.671, "band_gap_with_spin_orbit_eV": 0.0, "states_at_fermi_level_with_spin_orbit_per_eV_per_atom": 0.57, "dimensions_of_bonding": 3, "is_polar": false, "nearest_neighbours_Å": {"Au–Zn": 2.51, "Pt–Zn": 2.56, "La–Pt": 3.29}, "neighbours": {"La": "2 Pt at 3.29 Å, 6 Au (2 at 3.29 and 4 at 3.46 Å) and 9 Zn (4 at 3.42, 4 at 3.43 and 1 at 3.57 Å)", "Pt": "4 Zn at 2.56 Å, 4 Au at 3.21 Å and 4 La at 3.29 Å", "Au1": "4 Zn at 2.56 Å, 4 Pt at 3.21 Å and 4 La at 3.29 Å", "Au2": "5 Zn (1 at 2.51 and 4 at 2.59 Å) and 4 La at 3.46 Å", "Zn1 and Zn2": "4 Au at 2.59 Å, 4 Zn at 3.21 Å and 4 La at 3.43 Å", "Zn3": "3 Au (1 at 2.51 and 2 at 2.56 Å), 2 Pt at 2.56 Å and 5 La (4 at 3.42 and 1 at 3.57 Å)"}, "lowest_mixture_of_other_formulas": [{"formula": "LaAu2Zn", "space_group": "Pnma", "share_of_atoms": 0.4, "formation_energy_eV_per_atom": -0.727, "structure_is_by_analogy": true}, {"formula": "LaPt2Zn4", "space_group": "P4_2/mnm", "share_of_atoms": 0.35, "formation_energy_eV_per_atom": -0.74, "structure_is_from": "Alexandria"}, {"formula": "LaAu2Zn2", "space_group": "I4/mmm", "share_of_atoms": 0.25, "formation_energy_eV_per_atom": -0.622, "structure_is_from": "OQMD"}], "energy_above_that_mixture_meV_per_atom": 43}, "notes_on_the_results": {"notes": ["DFT reaches this structure both by itself and after a learned potential has taken the relaxation's first steps. No distortion of lower symmetry was looked for, except any that an order of spins or orbitals brings, so the crystal may be unstable against one.", "No lower state came from starting with parallel or opposed spins."]}, "run_times": {"relaxation_and_ground_state": ["The learned potential PET-MAD, first guess at the structure, which DFT may not use (10 atoms): 11 s on 4 vCPUs (AMD EPYC).", "r²SCAN single point, 9 runs (10 atoms): from 15 s (75 k-points, spin-polarised) to 36 s (192 k-points, spin-polarised, light settings) on 4 vCPUs (AMD EPYC), summing to 3.6 min.", "r²SCAN single point, 4 runs (20 atoms, spin-polarised, light settings): from 22 s to 35 s (both of those: 96 k-points) on 16 vCPUs (AMD EPYC), summing to 1.7 min.", "r²SCAN relaxation, 2 runs (10 atoms, 6 steps): 16 s (192 k-points) and 21 s (432 k-points) on 16 vCPUs (AMD EPYC).", "r²SCAN relaxation (10 atoms, 72 k-points, 4 steps): 15 s on 4 vCPUs (AMD EPYC).", "r²SCAN single point with band energies (10 atoms, 216 k-points, bands at 121 k-points): 14 s on 16 vCPUs (AMD EPYC).", "r²SCAN single point with density of states (10 atoms, 147 k-points, 1,176-point k-mesh for the density of states): 15 s on 16 vCPUs (AMD EPYC).", "r²SCAN+SOC single point with density of states (10 atoms, 147 k-points, 1,176-point k-mesh for the density of states): 46 s on 16 vCPUs (AMD EPYC).", "Together these used 73 vCPU-minutes."]}}